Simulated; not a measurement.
{"formula": "AgAuBi", "space_group": "F-43m", "property": "plasma frequency and Fermi velocity", "method": {"name": "r²SCAN", "program": "The DFT code and BoltzTraP2 26.3.1", "known_error": "In our tests on 28 metals, its plasma frequencies missed the measured ones by 13% in the median and were mostly too high, most of all in the magnets Fe and FeSn, at 1.7 and 2.6 times the measured."}, "notes": ["BoltzTraP2 interpolated the bands from 104 irreducible k-points. The sums over the Fermi surface are at 300 K, without spin–orbit coupling. The plasma frequency is Drude's, unscreened. All electrons are taken to have one mean free path λ, which isn't calculated. Correlations that make electrons heavier are left out."], "values": {"plasma_frequency_eV": 5.94, "rms_fermi_velocity_1e5_m_per_s": 10.0, "resistivity_times_mean_free_path_1e-16_ohm_m2": 14.2}, "structure": {"cell": {"a": 6.622}, "sites": [["Ag", "4a", 0, 0, 0], ["Au", "4c", 0.25, 0.25, 0.25], ["Bi", "4b", 0.5, 0.5, 0.5]], "relaxed_in": "r²SCAN", "starting_structure": "a calculated one from the Alexandria database"}, "ground_state": {"method": "r²SCAN", "program": "dft", "energy_above_hull_meV_per_atom": 71, "magnetic_order": "none"}, "notes_on_the_results": {"notes": ["On their own k-mesh, these sums have 0.32 states per eV and atom at the Fermi level."]}, "run_times": {"this_property": ["r²SCAN single point with band energies, 3 runs (3 atoms, 9×9×9 k-mesh): from 8 s (bands at 45 k-points) to 17 s (bands at 320 k-points) on 4 vCPUs (Intel Xeon), summing to 35 s.", "BoltzTraP2, band interpolation and Boltzmann transport, 2 runs (3 atoms, 3 bands): 6 s (45 irreducible k-points) and 7 s (104 irreducible k-points) on 4 vCPUs (AMD EPYC).", "Together these used 3.2 vCPU-minutes."]}}